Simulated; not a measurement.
{"title": "Zn dissolved in Ta", "series": ["Guests in Ta, between the sites", "Guests in Ta, on the host's site", "Zn in elemental metals, between the sites", "Zn in elemental metals, on the host's site"], "method": "Plane-wave PAW DFT in our DFT code, in a neutral periodic cell of the ideal crystal, of fixed size, at 0 K, with no zero-point energy or spin–orbit coupling. The learned potential PET-OMat-S 1.0 proposed starting structures, and gives none of the values. r²SCAN relaxed them with quicker settings: a 2×2×2 k-mesh, a smearing of 0.2 eV, coarser grids, larger cores for a host's late metals, and plane waves that fade out around 390 eV. r²SCAN's energies are single points at those structures, on a 5×5×5 mesh (interpolated from a coarser one) with that cutoff at 390 eV and a search for lower electronic and magnetic states, and are extrapolated from a smearing of 0.1 eV to none. PBEsol, RPBE and optB86b-vdW gave single points on the coarse mesh, with spin only where r²SCAN has moments and with those structures stretched to each one's own lattice, and take r²SCAN's correction for the mesh. Tantalum has 13 valence electrons.", "definitions": "A solution energy is that of putting one guest atom in the crystal, and is positive where that costs energy. The guest comes from hexagonal close-packed Zn. A removed host atom joins the host. A relaxation volume is by how much the defect would swell a free crystal, from the cell's pressure. The strain energy is roughly what that swelling would take off the solution energy, and hasn't been taken off. A route's highest saddle includes the making of any vacancy, and so is its activation energy in equilibrium, along its easiest direction. Routes and sites that aren't listed aren't compared, and may be lower.", "known_errors": "These solution energies haven't been checked against measurements. Fast diffusers' activation energies in Ti and Zr were on average 24% off the measured ones. That misses our mark for the values. In tests, a final mesh 1.6 times as dense moved 9 solution energies by 0.03 eV on average (0.9% of their size, and 0.06 eV at most). Cells of twice the size moved 15 solution energies by 0.05 eV on average (1.4% of their size, and 0.19 eV at most). VASP in our DFT code's place moved 9 solution energies by 0.01 eV on average (0.3% of their size, and 0.03 eV at most).", "host": {"name": "Ta", "structure": "body-centred cubic", "space_group": "Im-3m (229)", "r²SCAN lattice constants, Å": [3.305, 3.305, 3.305], "r²SCAN bulk modulus, GPa": 201, "supercell": "108 sites, at least 14.02 Å from their images"}, "sites": {"on the Ta site": {"solution energy, eV": {"r²SCAN": 0.33, "PBEsol": 0.49, "RPBE": 0.41, "optB86b-vdW": 0.48}, "agreement": "r²SCAN, PBEsol, RPBE and optB86b-vdW put it from 0.33 to 0.49 eV, a spread of 48% of r²SCAN's value.", "in r²SCAN": {"guest's nearest atoms' distances, Å": {"Ta": [2.88, 2.88, 2.88, 2.88, 2.88, 2.88, 2.88, 2.88, 3.31, 3.31, 3.31, 3.31, 3.31, 3.32]}, "guest's Bader charge, e": -0.62, "guest's Bader volume, Å³": 16.5, "guest's moment, μB": 0.0, "relaxation volume, Å³": -3.3, "those distances in the perfect crystal, Å": {"Ta": [2.86, 2.86, 2.86, 2.86, 2.86, 2.86, 2.86, 2.86, 3.31, 3.31, 3.31, 3.31, 3.31, 3.31]}, "guest's distance from the site, Å": 0.0, "largest move of a host atom, Å": 0.02, "strain energy of the fixed cell, eV": 0.0, "atoms around the guest (x y z from it, Å)": "Ta 1.66 1.66 1.66; Ta -1.66 1.66 1.66; Ta 1.66 1.66 -1.66; Ta 1.66 -1.66 1.66; Ta -1.66 1.66 -1.66; Ta -1.66 -1.66 1.66; Ta 1.66 -1.66 -1.67; Ta -1.66 -1.66 -1.67; Ta 3.31 0.00 0.00; Ta -3.31 0.00 0.00; Ta 0.00 0.00 3.31; Ta 0.00 3.31 0.00; Ta 0.00 -3.31 0.00; Ta 0.00 0.00 -3.32"}}, "added, as an interstitial": {"solution energy, eV": {"r²SCAN": 3.71, "PBEsol": 4.13, "RPBE": 3.86, "optB86b-vdW": 4.05}, "agreement": "r²SCAN, PBEsol, RPBE and optB86b-vdW put it from 3.71 to 4.13 eV, a spread of 11% of r²SCAN's value.", "in r²SCAN": {"form": "The guest lies off the sites, 1.43 Å from the nearest. Empty or shared sites: Ta (1.4 Å from the guest), Ta (1.4 Å from the guest). An atom of Ta lies off the sites, 2.33 Å from the guest. An atom of Ta lies off the sites, 2.33 Å from the guest.", "guest's nearest atoms' distances, Å": {"Ta": [2.33, 2.33, 2.76, 2.77, 2.77, 2.77, 2.77, 2.77]}, "guest's Bader charge, e": -0.98, "guest's Bader volume, Å³": 15.5, "guest's moment, μB": 0.0, "relaxation volume, Å³": 20.8, "atoms around the guest (x y z from it, Å)": "Ta -1.33 -1.35 1.35; Ta 1.32 1.36 -1.36; Ta 2.51 -0.82 0.82; Ta 0.81 -2.51 -0.82; Ta -2.51 0.83 -0.83; Ta 0.81 0.82 2.52; Ta -0.82 -0.81 -2.52; Ta -0.82 2.52 0.81", "strain energy of the fixed cell, eV": 0.14}}}, "compared": {"lowest of these sites": {"r²SCAN": "Ta site", "PBEsol": "Ta site", "RPBE": "Ta site", "optB86b-vdW": "Ta site"}, "each route's highest saddle over the guest on its lowest site, eV": {"as an interstitial": {"r²SCAN": 3.63, "PBEsol": 3.86, "RPBE": 3.66, "optB86b-vdW": 3.78}}}, "run_times": ["r²SCAN relaxation of the perfect supercell, in our DFT code (108 atoms): 93 s on 16 vCPUs (AMD EPYC).", "r²SCAN single points at the full cutoff, on the fine mesh with a search for lower electronic states, and on the coarse mesh, in our DFT code, 2 runs (108 atoms): 811 to 2,628 s each on 16 vCPUs (AMD EPYC, Intel Xeon).", "single points in PBEsol, RPBE, optB86b-vdW, in our DFT code, 2 runs (108 atoms): 147 to 240 s each on 8 vCPUs (AMD EPYC).", "relaxations of a reference crystal or molecule in each functional, in our DFT code, 4 runs (1 to 2 atoms): 5 to 12 s each on 8 vCPUs (AMD EPYC).", "a search for single sites' forms with the learned potential PET-OMat-S 1.0, which only proposes structures (108 atoms): 67 s on 4 vCPUs (AMD EPYC).", "r²SCAN relaxations of one site, in our DFT code (108 atoms): 243 s on 8 vCPUs (Intel Xeon).", "a search for forms and paths with the learned potential PET-OMat-S 1.0, which only proposes structures (109 atoms): 657 s on 8 vCPUs (AMD EPYC).", "a stretch of the search for the lowest path, which is many r²SCAN relaxations and elastic bands, in our DFT code, 8 runs (109 atoms): 2,916 to 4,069 s each on 16 vCPUs (AMD EPYC, Intel Xeon, Intel Xeon 6975P-C).", "a stretch of the search for the lowest path, which is many r²SCAN relaxations and elastic bands, in our DFT code (109 atoms): 170 s on one H100.", "r²SCAN single points at the full cutoff, on the fine mesh with a search for lower electronic states, and on the coarse mesh, in our DFT code, 2 runs (109 atoms): 36 to 43 s each on one H100.", "single points in PBEsol, RPBE, optB86b-vdW, in our DFT code (109 atoms): 15 s on one H100."]}